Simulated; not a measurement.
{"formula": "NaTlS2", "space_group": "R-3m", "property": "lattice thermal conductivity", "of": {"temperature_K": 300}, "method": {"name": "the phonons' Boltzmann equation with three-phonon, four-phonon and isotope scattering, and wave-like tunnelling between branches, on forces from r²SCAN", "program": "The DFT code, phono3py 4.13 and FourPhonon 1.3, with our own scripts for the force constants", "known_error": "In our test of r²SCAN near 300 K on 7 crystals with such strongly damped phonons, it was typically a factor of 1.4 from the measured value, and mostly too low."}, "notes": ["The crystal is taken as perfectly ordered, and any mixing of its elements on one kind of site, as in a solid solution, would usually lower the conductivity, and greatly if their masses differ widely.", "The conductivity is a mean over directions, for the perfect lattice as it is at 0 K, whether or not that survives to this temperature.", "The force constants were fitted to the forces in 108 randomly displaced supercells, with Born charges found by perturbation theory with r²SCAN.", "The strongest bonds set the cubic forces' share, which says little of a loosely held atom.", "The carriers' medians are weighted by the heat that each mode carries, and that of the free path needn't be the product of the other two. These medians follow whichever modes still carry the heat, so more scattering can raise them.", "Branches are counted from the lowest at each wavevector.", "The phonons' mesh has 3,969 wavevectors, and a listed mode's share of the heat is that of all its equivalent wavevectors together. The modes nearest Γ also stand for the longer waves that the mesh misses, so their shares, and those of the lowest frequencies, depend on the mesh.", "Tunnelling between branches is in the conductivity, and is left out of the shares of the heat and of the medians.", "Wavevectors q are in the reciprocal axes of the conventional cell.", "The vibrations are calculated without spin–orbit coupling, which can shift them with such heavy atoms."], "caution": "Some of these results are doubtful; see the notes after them.", "values": {"conductivity_W_per_m_K": 1.4, "conductivity_by_axis_W_per_m_K": {"a": 1.6, "b": 1.6, "c": 0.96}, "isotopically_pure_conductivity_W_per_m_K": 1.4, "conductivity_in_100_nm_grains_W_per_m_K": 1.2, "conductivity_by_axis_within_one_100_nm_grain_W_per_m_K": {"a": 1.5, "b": 1.5, "c": 0.73}, "frequency_below_which_heat_is_carried_in_100_nm_grains_cm-1": {"50%": 63, "90%": 166}, "percent_of_heat_by_the_lowest_three_branches_in_100_nm_grains": 62, "lattice_thermal_diffusivity_mm2_per_s": 0.79, "isochoric_heat_capacity_MJ_per_m3_K": 1.77, "heat_carriers": {"median_free_path_nm": 4.4, "median_speed_km_per_s": 1.9, "median_lifetime_ps": 2.7, "percent_of_heat_capacity_that_carries_half_the_heat": 3.5}, "frequency_below_which_heat_is_carried_cm-1": {"50%": 53, "90%": 161}, "percent_of_heat_by_frequency_cm-1": {"0 to 20": 19, "20 to 40": 20, "40 to 60": 16, "60 to 80": 9, "80 to 100": 6, "100 to 120": 6, "120 to 140": 7, "140 to 160": 7, "160 to 180": 4, "180 to 200": 3, "over 200": 3}, "percent_of_heat_by_branch": {"1": 10, "2": 28, "3": 30, "4": 9, "5": 6, "6": 5, "7 to 12": 13}, "modes_that_carry_the_most_heat": [{"branch": 3, "at": "q = (1/21, 0, 0)", "equivalent_wavevectors": 6, "frequency_cm-1": 19, "speed_km_per_s": 4.0, "lifetime_ps": 24, "percent_of_heat": 3.8}, {"branch": 3, "at": "q = (0, 0, 1/3)", "equivalent_wavevectors": 2, "frequency_cm-1": 19, "speed_km_per_s": 3.4, "lifetime_ps": 68, "percent_of_heat": 3.6}, {"branch": 2, "at": "q = (0, 1/21, 1/3)", "equivalent_wavevectors": 6, "frequency_cm-1": 16, "speed_km_per_s": 2.1, "lifetime_ps": 67, "percent_of_heat": 3.0}, {"branch": 3, "at": "q = (0, 1/21, 1/3)", "equivalent_wavevectors": 6, "frequency_cm-1": 26, "speed_km_per_s": 3.5, "lifetime_ps": 17, "percent_of_heat": 2.0}, {"branch": 2, "at": "q = (1/21, 0, 1/3)", "equivalent_wavevectors": 6, "frequency_cm-1": 15, "speed_km_per_s": 2.1, "lifetime_ps": 35, "percent_of_heat": 1.6}, {"branch": 2, "at": "q = (1/21, 1/21, 1/3)", "equivalent_wavevectors": 12, "frequency_cm-1": 20, "speed_km_per_s": 1.9, "lifetime_ps": 18, "percent_of_heat": 1.0}, {"branch": 1, "at": "q = (1/21, 0, 1/3)", "equivalent_wavevectors": 6, "frequency_cm-1": 15, "speed_km_per_s": 1.9, "lifetime_ps": 26, "percent_of_heat": 1.0}, {"branch": 1, "at": "q = (1/21, 0, 0)", "equivalent_wavevectors": 6, "frequency_cm-1": 8, "speed_km_per_s": 1.8, "lifetime_ps": 30, "percent_of_heat": 0.9}], "heat_capacity_weighted_anharmonic_linewidth_percent_of_frequency": 7.3, "cubic_forces_at_classical_thermal_displacements_percent_of_harmonic": 26, "four_phonon_percent_of_heat_carrying_phonons_scattering": 10, "tunnelling_percent_of_conductivity": 17}, "structure": {"cell": {"a": 3.922, "c": 20.023}, "sites": [["Na", "3a", 0, 0, 0], ["Tl", "3b", 0, 0, 0.5], ["S", "6c", 0, 0, 0.2426]], "relaxed_in": "r²SCAN", "starting_structure": "a calculated one from the Open Quantum Materials Database"}, "ground_state": {"method": "r²SCAN", "program": "dft", "energy_above_hull_meV_per_atom": 6, "magnetic_order": "none"}, "notes_on_the_results": {"notes": ["The conductivity would be 10% higher without four-phonon scattering, and 1% lower in the relaxation-time approximation.", "Our own correction for the longest sound waves, which phono3py's mesh samples poorly, gives 7% of the conductivity.", "The grains' walls are taken to scatter every phonon. The conductivity in grains includes 0.24 W/(m K) of tunnelling, which was calculated again with the walls' scattering added to the modes' widths. The values by axis within one grain include tunnelling.", "Tunnelling isn't calculated again for the mean values without four-phonon scattering and with one isotope of each element, but is held at 0.24 W/(m K).", "By the fitted force constants, the lowest optical mode at Γ is 105 cm⁻¹, moving the atoms mostly perpendicular to c, with 61% of its kinetic energy on S, 26% on Na and 13% on Tl; and the lowest mode of the waves that double the cell, at q = (0, 0, 3/2), is 36 cm⁻¹, moving the atoms mostly perpendicular to c, with 86% of its kinetic energy on Tl and 14% on S. Under 40 cm⁻¹ the fit can be off by tens of cm⁻¹, and can hide a weak instability. A mode can be low because its atoms are heavy, so these shares needn't show which atom is held most loosely.", "At 300 K its phonons are strongly damped. Heat then also shifts their frequencies, which is left out, and can change the value by a third or more.", "A separate calculation of its harmonic spectrum, by frozen waves, found no imaginary mode at its own wavevectors.", "The remaining notes are on the crystal's structure and ground state.", "The crystal lies 6 meV per atom above another structure of this formula, one from Alexandria in space group Pna2_1.", "Without spin–orbit coupling, a narrow gap in r²SCAN of a compound of Sb, Te, Hg or Tl can be too wide as well as too narrow."]}, "run_times": {"this_property": ["Drawing of randomly displaced supercells: 1 s on 4 vCPUs (AMD EPYC).", "r²SCAN single point, 104 runs: from 6 s (20 atoms, 12 k-points) to 30 s (32 atoms, 12 k-points) on 4 vCPUs (Intel Xeon), summing to 27 min.", "r²SCAN single point, 8 runs: from 8 s to 17 s (both of those: 32 atoms, 24 k-points) on 16 vCPUs (Intel Xeon), summing to 1.7 min.", "r²SCAN DFPT permittivity and Born charges with their ground state (4 atoms, 256 k-points, further k-points of its own for the field's response): 33 s on 4 vCPUs (Intel Xeon).", "phono3py and FourPhonon, phonon Boltzmann transport with three-phonon scattering and randomly sampled four-phonon processes, after a fit of force constants to given forces (4 atoms, 3,969 three-phonon q-points): 3.0 min on 16 vCPUs (AMD EPYC).", "Together these used 3.1 vCPU-hours."]}}